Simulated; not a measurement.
{"formula": "PtSi3P2", "space_group": "P1", "property": "point defect", "of": {"defect": "interstitial H"}, "method": {"name": "r²SCAN supercell at one k-point, searched from several starting structures in PBEsol, corrected for its size, and set against HSE06's band edges", "program": "VASP 6.6.1, with our DFT code for the band edges and the permittivity, and pydefect 0.10.1 for the correction", "known_error": "Hydrogen's levels were 0.07 eV from measured ones on average in eight semiconductors; formation energies were 0.5 eV off for Schottky and Frenkel pairs, nearly all in halides, and a like calculation of neutral oxygen vacancies was 0.8 eV off."}, "notes": ["Charges from +1 to −1 were calculated, in a supercell of 48 atoms whose images lie 9.7 Å apart. There, at one mean-value k-point, away from Γ, VASP relaxed 14 defect structures with PBEsol, and then, with r²SCAN, the best at each charge that the defect held. A relaxation stops, often at its first step in the second functional, once it is predicted to gain under 4 meV more in the first or 8 meV in the second, and that gain is counted. One that runs out of steps may have up to 50 meV left. The size correction (after Kumagai and Oba) uses a static permittivity of 17.3 to 18.7 by axis.", "H₂ is taken as no richer than at 1000 K and 1 bar, and all else is at 0 K."], "caution": "Some of these results are doubtful; see the notes after them.", "values": {"host_band_gap_eV": 1.02, "stable_charges": [1, -1], "further_charges_may_be_stable": true, "transition_levels": [{"charges": "+1/-1", "above_valence_band_eV": 0.94, "below_conduction_band_eV": 0.08}], "formation_energy_with_fermi_level_at_valence_band_top_eV": {"+1": 0.87, "-1": 2.75}, "formation_energy_with_fermi_level_in_mid_gap_eV": 1.38, "growth_for_these_energies": {"favours_the_defect": "most", "chemical_potentials_from_elements_at_0_K_eV": {"H": -0.71}, "in_equilibrium_with": ["H₂ gas at 1000 K and 1 bar"]}}, "structure": {"cell": {"a": 4.868, "b": 5.502, "c": 8.104, "alpha": 91.51, "beta": 93.48, "gamma": 108.03}, "sites": [["Pt", "1a", 0, 0, 0], ["Pt", "1a", 0.1471, 0.283, 0.442], ["Si", "1a", 0.2045, 0.7375, 0.8379], ["Si", "1a", 0.3245, 0.0389, 0.2457], ["Si", "1a", 0.5012, 0.3092, 0.6743], ["Si", "1a", 0.7083, 0.6155, 0.1107], ["Si", "1a", 0.8134, 0.2471, 0.1961], ["Si", "1a", 0.8156, 0.8932, 0.5152], ["P", "1a", 0.339, 0.403, 0.9203], ["P", "1a", 0.4431, 0.682, 0.3273], ["P", "1a", 0.6423, 0.9778, 0.7593], ["P", "1a", 0.9427, 0.5554, 0.6046]], "relaxed_in": "r²SCAN", "starting_structure": "a calculated one from the Materials Project"}, "ground_state": {"method": "r²SCAN", "program": "our DFT code", "energy_above_hull_meV_per_atom": 0, "magnetic_order": "none"}, "notes_on_the_results": {"notes": ["Aligned by the mean electrostatic potential, HSE06's valence-band top lies 0.24 eV below r²SCAN's, and its conduction-band bottom 0.06 eV above r²SCAN's, whose gap is 0.72 eV with the supercell's settings. These values leave out spin–orbit coupling, which narrows the ground state's gap by 0.02 eV. Unless it is said below, a deep level stays put while those edges move, so its depth changes by that edge's shift.", "The level (+1/−1) takes more than one electron at once, but there the charge 0 lies 0.07 eV higher by a hydrogen-like estimate, so near that a negative U isn't shown.", "At a charge of +1, it has 1 Si at 1.58 Å and 1 Pt at 1.71 Å. At a charge of −1, it has 2 Si at 1.66 to 1.70 Å.", "The level (+1/−1) lies so near the conduction-band bottom that the charge −1 may not be stable. Only its likeliest places were calculated, so a lower one may have been missed. Only the nearest neighbours are listed, so longer bonds may be left out.", "The remaining notes are on the crystal's structure and ground state.", "At its size, the gap in r²SCAN is typically 20 to 40% too narrow, by our tests, and can be under half the real one."]}, "run_times": {"this_property": ["Our DFT code, r²SCAN single point (12 atoms, 48 k-points): 16 s on 4 vCPUs (AMD EPYC).", "Our DFT code, HSE06 single point with band energies (12 atoms, 80 k-points, bands at 7 k-points): 3.8 min on 16 vCPUs (AMD EPYC).", "Our DFT code, r²SCAN single point with band energies (12 atoms, 96 k-points, bands at 4 k-points): 19 s on 4 vCPUs (AMD EPYC).", "Our DFT code, r²SCAN DFPT Γ-point phonons, permittivity and Born charges with their ground state (12 atoms, 120 k-points, further k-points of its own for the field's response): 2.0 min on 16 vCPUs (AMD EPYC).", "pydefect, finite-size charge corrections, 14 runs: 2 to 3 s each on 4 vCPUs (AMD EPYC), summing to 29 s.", "Its runs, timed or not, include those on the perfect crystal, and any on an element, but not those behind its hull of competing phases."]}}